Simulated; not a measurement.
{"formula": "Ba3TaNb4O15", "space_group": "P4/mbm", "property": "electric field gradients and quadrupole couplings", "method": {"name": "r²SCAN", "program": "dft", "known_error": "In our tests on 74 crystals, 83 quadrupole couplings of various elements lay typically 10% from the measured ones, and within 25% four times in five, though small ones can be far off."}, "notes": ["The gradients are for atoms at rest. Vzz is the tensor's principal value of largest size. A coupling is the size of eQVzz/h, for the isotope's tabulated quadrupole moment Q (Stone, IAEA, INDC(NDS)-0833, 2021). A site's number counts its element's sites in the structure's order.", "Spin–orbit coupling is left out, which can move the gradients at and beside Ta. In our tests it moved some heavy elements' by next to nothing, and Bi's in Bi₂Se₃ by over half."], "caution": "Some of these results are doubtful; see the notes after them.", "structure": {"cell": {"a": 12.647, "c": 3.986}, "sites": [["Ba", "2a", 0, 0, 0], ["Ba", "4g", 0.1696, 0.6696, 0], ["Ta", "2c", 0, 0.5, 0.5], ["Nb", "8j", 0.0775, 0.213, 0.5], ["O", "2d", 0, 0.5, 0], ["O", "4h", 0.2809, 0.7809, 0.5], ["O", "8i", 0.0775, 0.2089, 0], ["O", "8j", 0.0073, 0.6559, 0.5], ["O", "8j", 0.0695, 0.8601, 0.5]], "relaxed_in": "r²SCAN", "starting_structure": "a calculated one from the Materials Project"}, "values": {"sites": {"Ba1": {"Vzz_1e21_V_per_m2": 1.42, "asymmetry": 0.0, "isotope": "137Ba", "quadrupole_coupling_size_MHz": 8.08, "highest_NQR_line_MHz": 4.04}, "Ba2": {"Vzz_1e21_V_per_m2": 9.06, "asymmetry": 0.6, "isotope": "137Ba", "quadrupole_coupling_size_MHz": 51.7, "highest_NQR_line_MHz": 27.4}, "Ta": {"Vzz_1e21_V_per_m2": -9.7, "asymmetry": 0.92, "isotope": "181Ta", "quadrupole_coupling_size_MHz": 743, "highest_NQR_line_MHz": 145}, "Nb": {"Vzz_1e21_V_per_m2": 5.82, "asymmetry": 0.44, "Vzz_axis": "at right angles to c", "isotope": "93Nb", "quadrupole_coupling_size_MHz": 45.0, "highest_NQR_line_MHz": 7.38}, "O1": {"Vzz_1e21_V_per_m2": -2.08, "asymmetry": 0.74, "isotope": "17O", "quadrupole_coupling_size_MHz": 1.29, "highest_NQR_line_MHz": 0.355}, "O2": {"Vzz_1e21_V_per_m2": -1.69, "asymmetry": 0.48, "isotope": "17O", "quadrupole_coupling_size_MHz": 1.05, "highest_NQR_line_MHz": 0.302}, "O3": {"Vzz_1e21_V_per_m2": -1.26, "asymmetry": 0.18, "isotope": "17O", "quadrupole_coupling_size_MHz": 0.779, "highest_NQR_line_MHz": 0.232}, "O4": {"Vzz_1e21_V_per_m2": 1.2, "asymmetry": 0.7, "isotope": "17O", "quadrupole_coupling_size_MHz": 0.744, "highest_NQR_line_MHz": 0.207}, "O5": {"Vzz_1e21_V_per_m2": 1.73, "asymmetry": 0.42, "isotope": "17O", "quadrupole_coupling_size_MHz": 1.07, "highest_NQR_line_MHz": 0.31}}}, "ground_state": {"method": "r²SCAN", "program": "dft", "energy_above_hull_meV_per_atom": 0, "magnetic_order": "none"}, "notes_on_the_results": {"notes": ["By Löwdin's projections, Nb's d orbitals hold 3.08 electrons, and dxy + dx²−y² − (dxz + dyz)/2 − dz² is +0.04, with z along the axis of Vzz. These counts move charge from anions to cations, so they compare only between sites with like neighbours, and to about 0.03 electron. A positive imbalance makes Vzz more positive, but uneven p orbitals, which aren't counted, often outweigh it.", "At Ba1, Ba2, Ta, O1, O2, O3, O4 and O5, a coarser mesh of k-points may change the gradient by up to a quarter, or by 0.04 × 10²¹ V/m² where it is small.", "Where the asymmetry is near 1, Vzz's sign and axis say little.", "The remaining notes are on the crystal's structure and ground state.", "The ground state's Fermi level lies about 0.5 eV above a gap of about 2.4 eV, with 2 electrons between them for every 46 atoms. A functional without exact exchange, or a high symmetry, can spread out a carrier that the real crystal traps."]}, "run_times": {"this_property": ["r²SCAN single point with electric field gradients, 2 runs (46 atoms): 12 s (108 k-points) and 44 s (144 k-points) on 16 vCPUs.", "r²SCAN single point (46 atoms, 144 k-points): 1.8 min on 16 vCPUs (Intel Xeon).", "Together these used 43 vCPU-minutes."]}}